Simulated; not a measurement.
{"formula": "CoMn2TiO6", "space_group": "R3", "property": "effective masses", "method": {"name": "r²SCAN+U without spin–orbit coupling or phonons, as the bare bands' conductivity masses, averaged over each edge's carriers at 300 K", "program": "The DFT code and BoltzTraP2 26.3.1"}, "notes": ["A carrier's mass is the harmonic mean over directions.", "The distance to the next band is the least at one k-point, among the states within 0.1 eV of the edge.", "A density-of-states mass is that of one band with both spins which would hold as many carriers.", "The moments are held in their order, which a real crystal may have lost at 300 K. Another order, even of nearly the same energy, can halve or double a heavy mass.", "These masses can depend strongly on the U, and with the same U two codes differed by a quarter in one of our tests. Real carriers in such a crystal may hop as small polarons, which are left out.", "Coordinates of k are in the reciprocal axes of the conventional cell.", "The remaining notes are on the crystal's structure and ground state.", "In our tests on oxides, the gap in r²SCAN with a U missed measured ones by 0.5 eV on average, and was about as often too wide as too narrow.", "r²SCAN+U can choose the wrong magnetic order, or give one to a crystal that really has none."], "caution": "Some of these results are doubtful; see the notes after them.", "structure": {"cell": {"a": 5.05, "c": 14.022}, "sites": [["Co", "3a", 0, 0, 0], ["Mn", "3a", 0, 0, 0.2069], ["Mn", "3a", 0, 0, 0.7183], ["Ti", "3a", 0, 0, 0.5129], ["O", "9b", 0.0223, 0.3775, 0.7852], ["O", "9b", 0.0382, 0.6936, 0.2741]], "relaxed_in": "r²SCAN+U (U = 2.3 eV on Co, 1.7 eV on Mn and 1.4 eV on Ti)", "starting_structure": "a calculated one from the Alexandria database"}, "values": {"electron_mass_mₑ": 4.3, "electron_masses_by_direction_mₑ": {"in the ab plane": 5.2, "along c": 3.1}, "electron_density_of_states_mass_mₑ": 6.6, "effective_density_of_conduction_states_at_300_K_per_cm3": 4.3e+20, "conduction_bottom_at": "zone-boundary point k = (0, 0.5, 1)", "distance_to_the_next_conduction_band_of_its_spin_eV": 0.15, "distance_to_the_conduction_bottom_of_the_other_spin_eV": 1.05, "hole_mass_mₑ": 1.5, "hole_masses_by_direction_mₑ": {"in the ab plane": 1.6, "along c": 1.4}, "hole_density_of_states_mass_mₑ": 3.8, "effective_density_of_valence_states_at_300_K_per_cm3": 1.9e+20, "valence_top_at": "zone-boundary point k = (0.5, 0, 0.5)", "distance_to_the_next_valence_band_of_its_spin_eV": 0.33, "distance_to_the_valence_top_of_the_other_spin_eV": 1.34}, "ground_state": {"method": "r²SCAN+U", "program": "dft", "energy_above_hull_meV_per_atom": 38, "magnetic_order": "ferrimagnetic"}, "notes_on_the_results": {"notes": ["The gap of these bands, 0.91 eV, is well under HSE06's, 1.73, but HSE06 can overstate the gaps of such compounds, so either may be the nearer."], "on_the_method": {"known_error": "We have no test on magnets or on bands as narrow as its electrons', whose masses depend strongly on the functional and the U, and whose real carriers often hop as small polarons."}}, "run_times": {"this_property": ["r²SCAN+U single point with band energies, 5 runs (10 atoms, 432 k-points, spin-polarised): from 17 s (bands at 78 k-points) to 89 s (bands at 320 k-points) on 16 vCPUs, summing to 3.0 min.", "BoltzTraP2, band interpolation and Boltzmann transport (10 atoms, 4 bands, 604 irreducible k-points): 9 s on 4 vCPUs (AMD EPYC).", "Together these used 49 vCPU-minutes."]}}